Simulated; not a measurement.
{"formula": "Mg2Ir2Al", "space_group": "Immm", "property": "optical response and colour of a metal", "method": {"name": "r²SCAN", "program": "dft", "known_error": "In our tests on 21 metals, its reflectance near 633 nm missed the measured one by 4 percentage points in the median, but by 19 to 28 in copper, TiN and AuAl₂, and in an earlier test by 38 in VN."}, "notes": ["The spectrum is that of independent particles, without local fields or spin–orbit coupling. The free electrons' damping isn't calculated, but taken as 0.1 eV. The transitions between bands are smeared by 0.1 eV, and their lifetimes, which would smooth peaks and dips, are left out.", "A reflectance is a flat surface's at normal incidence, and the colour is that of its mirror reflection in daylight. They and ε are means over polarisations. The film is free-standing and has that mean ε, and the sunlight is AM1.5G. The sphere is far smaller than the wavelength, and a value for a range is a mean over photon energy.", "The lowest plasmon is taken as the first energy at which ε₁ rises through zero with an ε₂ under 2, or under 5 if that zero is sharp. The strongest peak of energy loss can lie far higher. Over 8 eV ε₁ often grazes zero, so the plasmon can be many eV wide, and another zero could have counted. Its energy hasn't been tested against measurement."], "structure": {"cell": {"a": 3.856, "b": 5.584, "c": 7.8}, "sites": [["Mg", "4i", 0, 0, 0.298], ["Ir", "4g", 0, 0.2702, 0], ["Al", "2b", 0, 0.5, 0.5]], "relaxed_in": "r²SCAN", "starting_structure": "a calculated one from the Alexandria database"}, "values": {"unscreened_plasma_energy_of_free_electrons_eV": 4.47, "least_unscreened_plasma_energy_over_polarisations_eV": 3.58, "polarisation_of_plasmon_and_onset": "along a", "lowest_plasmon_eV": 18.52, "interband_onset_eV": null, "reflectance_percent": {"450 nm": 51, "550 nm": 55, "633 nm": 56, "650 nm": 55}, "permittivity_at_633_nm": {"ε1": -1.7, "ε2": 22}, "interband_ε2": {"0.5 eV": 37, "0.75 eV": 23, "1 eV": 20, "1.25 eV": 22, "1.5 eV": 23, "2 eV": 21, "3 eV": 8.4, "5 eV": 9.9}, "plasmonic_quality_−ε1/ε2_at_633_nm": 0.08, "colour_CIELAB": {"L*": 79, "a*": 0, "b*": 4, "C*": 4}, "sunlight_absorbed_by_an_opaque_piece_percent": 44, "daylight_through_a_10_nm_film_percent": 26, "width_of_hyperbolic_range_eV": 0.0, "absorption_of_a_small_sphere_in_water_um2_per_um3": {"400 to 700 nm": 19, "700 to 1350 nm": 5.5}, "mean_interband_ε2_from_800_to_2500_nm": 24}, "ground_state": {"method": "r²SCAN", "program": "dft", "energy_above_hull_meV_per_atom": 115, "magnetic_order": "none"}, "notes_on_the_results": {"notes": ["The free electrons' plasma energy is 4.47 eV (5.5 along a, 4.1 along b and 3.6 along c). The plasmon is given for light polarised along a, where the crystal conducts best. That polarisation's ε₁ first rises through zero at 1.16 eV, but with an ε₂ of 31 that is too damped to count as a plasmon. The lowest zero that is sharp, or has little loss, is the plasmon at 18.52 eV.", "Up to 8 eV, the mean ε₂ of the transitions between bands has local peaks of 37 at 0.5 eV, 24 at 1.4 eV and 10 at 5.1 eV. For light polarised along a, the ε₂ of the transitions between bands is already over 1 at 0.3 eV, the lowest energy that is looked at, so no onset is given. A clear window, in which it stays under 1 just above the plasmon, is looked for only where the plasmon lies under 5 eV.", "At 633 nm, by axis, ε is −9.3 + 30i along a, −1.0 + 12i along b and 5.2 + 24i along c. Depending on the polarisation, it reflects 66% along a, 47% along b and 53% along c, a contrast of 19 points.", "The absorption of a small sphere of it in water has no strong, clear peak between 0.5 and 5 eV, but rises to 52 μm² per μm³ by 5 eV. The sphere's plasmon needs ε₁ near −3.5 and a small ε₂.", "From 2.28 eV to 4.31 eV, ε₁ is negative for one polarisation and positive for another, and that is the widest of several such stretches. But to count as hyperbolic it has to be larger in size than ε₂ in both, and no such range is 0.05 eV wide. Within that stretch it comes nearest at 3.40 eV, where ε is −4.4 + 7.4i along a, 4.5 + 5.7i along b and −1.8 + 6.2i along c."]}, "run_times": {"this_property": ["r²SCAN single point with independent-particle optics (5 atoms, 768 k-points, 384-point k-mesh for the optics, 66 bands, k·p interpolation between the k-points): 90 s on 4 vCPUs (Intel Xeon)."]}}